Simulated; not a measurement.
{"formula": "BaLa2In2Se7", "space_group": "Pbam", "property": "an insulator's gap by GW with its levels iterated, and r²SCAN's screening held", "method": {"name": "evGW₀, starting from the crystal as relaxed in r²SCAN+rVV10", "program": "VASP 6.6.1; our DFT code", "as_run": ["evGW₀, by VASP on top of our DFT code's G₀W₀, on the structure that r²SCAN+rVV10 relaxed in our DFT code, without spin–orbit coupling or phonons. The levels in G are iterated, while the orbitals and the screening stay r²SCAN's."], "by_quantity": ["band gap, least direct gap: evGW₀"], "in_general": "The quasiparticle levels are put back into the Green's function until they reproduce themselves, while the orbitals and the screening stay r²SCAN's. That suits s and p semiconductors, and fails where r²SCAN's bands are poor. Spin–orbit coupling and phonons are left out. On nine simple solids it missed measured gaps, with phonons' effect removed, by 0.1 eV on average and 0.4 at worst. Our DFT code calculates the first step and VASP the further cycles. Our own scripts extrapolate the first step in plane waves and k-points, add the cycles' change, and interpolate onto denser bands."}, "notes": ["evGW₀, by VASP on top of our DFT code's G₀W₀, on the structure that r²SCAN+rVV10 relaxed in our DFT code, without spin–orbit coupling or phonons. The levels in G are iterated, while the orbitals and the screening stay r²SCAN's."], "structure": {"cell": {"a": 12.138, "b": 12.955, "c": 4.207}, "sites": [["Ba", "2a", 0, 0, 0], ["La", "4g", 0.1184, 0.3566, 0], ["In", "4h", 0.2132, 0.6207, 0.5], ["Se", "2d", 0, 0.5, 0.5], ["Se", "4g", 0.1409, 0.717, 0], ["Se", "4h", 0.08, 0.1939, 0.5], ["Se", "4h", 0.2109, 0.9344, 0.5]], "relaxed_in": "r²SCAN+rVV10", "starting_structure": "a calculated one from the Open Quantum Materials Database"}, "values": {"band_gap_by_evGW₀_in_eV": 2.02, "least_direct_gap_by_evGW₀_in_eV": 2.02}, "notes_on_the_results": {"notes": ["Band gap by evGW₀: 2.02 eV, direct, at Γ.", "Between the two edge states r²SCAN gives a gap of 1.19 eV, one step of GW from it gives 1.88 and evGW₀ gives 2.02.", "One step keeps only the share Z of the correction, 0.77 at the top and 0.79 at the bottom, and iterating the levels restores part of the rest.", "Convergence: the first step is our DFT code's, extrapolated in its k-mesh and basis, with a remainder that is fitted to higher cutoffs in small cells. What the cycles add to it is VASP's, on 3 k-points with the screening cut off at 100 eV. The numerical error is about ±0.09 eV, its largest part from the first step's extrapolations.", "Spin–orbit coupling narrows r²SCAN's gap by 0.06 eV, which isn't included."], "on_the_method": {"caveats": ["The numerical error is about ±0.09 eV, its largest part from the first step's extrapolations."], "uncertainty_of_the_calculation": {"band gap": "0.09 eV"}}}, "run_times": {"this_calculation": ["Our DFT code, G₀W₀@r²SCAN quasiparticle energies with their ground state, 4 runs (24 atoms): from 41 s (2 k-points, 1,802 bands, 105 eV screening cutoff) to 2.5 min (2 k-points, 3,370 bands, 165 eV screening cutoff) on 16 vCPUs (AMD EPYC), summing to 6.2 min.", "Our DFT code, G₀W₀@r²SCAN quasiparticle energies with their ground state (24 atoms, 2 k-points, 1,672 bands, 100 eV screening cutoff): 2.3 min on 4 vCPUs (Intel Xeon).", "Our DFT code, G₀W₀@r²SCAN quasiparticle energies with their ground state (24 atoms, 2 k-points, 6,483 bands, 260 eV screening cutoff): 3.6 min on 60 vCPUs (AMD EPYC).", "Our DFT code, r²SCAN+rVV10 single point with band energies, 2 runs (24 atoms, 20 k-points): 18 s (bands at 1 k-point) and 42 s (bands at 3 k-points) on 4 vCPUs.", "Our DFT code, r²SCAN single point (24 atoms, 20 k-points): 43 s on 4 vCPUs (Intel Xeon).", "Our DFT code, r²SCAN single point (24 atoms, 81 k-points): 14 s on 16 vCPUs (AMD EPYC).", "Our DFT code, r²SCAN single point with band energies (24 atoms, 20 k-points, bands at 54 k-points): 23 s on 16 vCPUs (AMD EPYC).", "Our DFT code, r²SCAN single point with band energies (24 atoms, 20 k-points, bands at 4 k-points): 41 s on 4 vCPUs (Intel Xeon).", "Our DFT code, r²SCAN+SOC single point with band energies (24 atoms, 20 k-points, with a search for the band edges over many further k-points): 85 s on 16 vCPUs (AMD EPYC)."]}}